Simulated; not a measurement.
{"material": "I-42m V₃S(110) on C2/m TaAs₂(10-1)", "family": "joints between two conductors", "design": {"substrate": "TaAs2", "film": "V3S", "fit": 1}, "method": "One abrupt interface between two stoichiometric slabs in vacuum, at 0 K, with the film strained to the substrate. Indices are on the axes of each space group's standard setting. Each crystal was relaxed beforehand in r²SCAN+rVV10 in VASP. The learned potential PET-MAD ranked its faces and endings, and with D3 chose the arrangement, and but for magnetic metals and some other magnets set the film's thinning and inner displacements and each slab's far face, which DFT holds as they are. r²SCAN+rVV10 in our DFT code (PAW, 480 eV, dipole correction) relaxed up to 6 Å on each side of the interface, and the same atoms of each slab alone, for up to three pairs of endings. The values are those of the pair with the highest work of separation less the cost of its two cuts, which is the potential's less what the bare slabs gain in DFT.", "check_against_measurements": {"summary": "The works were compared with published values for 30 pairs. The 6 pairs of solid elements, whose values rest on estimated surface energies, were 0.27 J/m² off (root mean square), but the 24 of a metal on a carbide, nitride or boride, mostly measured as liquid drops and then raised by 28% (the median by which the solid metals' calculated surface energies exceed their liquids' measured surface tensions), were 1.3 J/m² too high on average, and their differences hardly beat predicting none (1.15 against 1.26 J/m²). The work functions of 41 faces, nearly all of elements, were 0.31 eV off, and 0.11 eV too low on average. Works between other compounds, and the distance, are unchecked. About a fifth of the library was added after this comparison: most of its magnets, ordered alloys and semimetals, every crystal of over 24 atoms, and those with Pr, Nd or a noble gas.", "properties": {"work of separation": {"bar": "missed, with an error in a change of 1.18 J/m², against a bar of 0.45 and 1.44 for predicting no change", "least_change_taken_as_resolved": "1.45 J/m²"}, "contact potential": {"bar": "missed, with an error in a change of 0.41 eV, against a bar of 0.30 and 0.82 for predicting no change", "least_change_taken_as_resolved": "0.45 eV"}}}, "warnings": ["Nothing tests how far the two crystals would react in time, or whether this interface could be grown. Other faces, endings or oxygen contents can give very different values."], "caution": "Some of these results are doubtful; see the notes after them.", "substrate": {"formula": "TaAs2", "space_group": "C2/m", "lattice_lengths_A": [9.348, 3.406, 7.78], "face": "(10-1)", "cells_in_the_ending": 1, "outer_planes_before_relaxing": "As, As at 0.6 Å, Ta at 1.2 Å, Ta at 1.7 Å", "on_the_relaxed_bare_face": "each element's outermost atom lies at a depth of 0.0 Å for As and 1.2 Å for Ta", "bare_work_function_eV": 5.06}, "film": {"formula": "V3S", "space_group": "I-42m", "lattice_lengths_A": [9.382, 9.382, 4.521], "face": "(110)", "cells_in_the_ending": 1, "outer_planes_before_relaxing": "V₃, S₂ at 0.7 Å, V at 1.4 Å, V₄ at 2.7 Å", "on_the_relaxed_bare_face": "each element's outermost atom lies at a depth of 0.0 Å for S and 0.9 Å for V", "note": "The lattice lengths are the unstrained crystal's, and the bare levels the strained film's.", "bare_work_function_eV": 3.86}, "fit": "2 cells of V₃S(110) on 2 of TaAs₂(10-1), with [1-11] along [010], in 59.3 Å² and 112 atoms; the film is strained by +3.5% and −4.5% in the plane and +0.2% along its normal", "values": {"work_of_separation_J_per_m2": 2.41, "shortest_distance_across_A": 2.42, "contact_potential_eV": -1.2}, "standard_errors": {}, "definitions": {"work_of_separation_J_per_m2": "The energy to part the interface into two relaxed slabs, with the film still strained.", "shortest_distance_across_A": "The shortest distance between an atom of the substrate and one of the film.", "contact_potential_eV": "The film's work function less the substrate's, on the bare faces that join."}, "search": ["the learned potential PET-MAD, with D3's dispersion, relaxed 32 placings, and has a work of separation of 2.84 J/m² for this one", "TaAs₂ ends, before relaxing and in one cell of its face, in As, As at 0.6 Å, Ta at 1.2 Å, Ta at 1.7 Å", "V₃S ends, before relaxing and in one cell of its face, in V₃, S₂ at 0.7 Å, V at 1.4 Å, V₄ at 2.7 Å"], "other_endings": [], "bonding": "shortest distance across 2.42 Å (V–As, the film's atom first); contacts within 1.17 times their covalent radii and 0.7 Å of both atoms' shortest: V–As 15.2 per nm² at 2.42–3.07 Å, V–Ta 1.7 per nm² at 2.97 Å", "structure": {"cell_A": [[-6.812, 0.0, 0.0], [-3.406, -8.699, 0.0], [0.0, 0.0, 40.32]], "symbols": "As As Ta Ta As As As As Ta Ta As As As As Ta Ta As As As As Ta Ta As As As As Ta Ta As As As As Ta Ta As As As As Ta Ta As As As As Ta Ta As As V V V S S V V V V V V S S V V V V V V S S V V V V V V S S V V V V V V S S V V V V V V S S V V V V V V S S V V V V V V S S V V V", "substrate_atoms": 48, "positions_from_the_learned_potential_A": [[-3.41, -0.44, 6.52], [-3.41, -5.51, 6.99], [-5.12, -7.37, 7.69], [-5.11, -1.59, 8.23], [-3.4, -3.64, 8.55], [-3.41, -8.6, 9.42], [-5.11, -6.15, 10.05], [-5.11, -2.45, 10.72], [-3.41, -4.42, 11.21], [-6.81, -7.37, 11.79], [-5.11, -0.64, 12.32], [-5.11, -5.64, 12.97], [-3.41, -3.2, 13.68], [-3.41, -8.2, 14.33], [-5.11, -1.47, 14.86], [-5.11, -4.42, 15.44], [-3.4, -6.37, 15.92], [-3.41, -2.73, 16.59], [-5.11, -0.24, 17.22], [-5.07, -5.24, 18.04], [-3.34, -7.24, 18.36], [-6.85, -1.44, 18.99], [-5.07, -3.36, 19.68], [-5.11, -8.33, 19.97], [-6.81, -0.44, 6.52], [-6.82, -5.51, 6.99], [-8.52, -7.37, 7.69], [-1.71, -1.59, 8.23], [-6.81, -3.64, 8.55], [-6.82, -8.6, 9.42], [-8.52, -6.15, 10.05], [-1.71, -2.45, 10.72], [-6.81, -4.42, 11.21], [-3.41, -7.37, 11.79], [-1.7, -0.64, 12.32], [-8.52, -5.64, 12.97], [-6.81, -3.2, 13.68], [-6.81, -8.2, 14.33], [-1.7, -1.47, 14.86], [-8.51, -4.42, 15.46], [-6.81, -6.38, 15.96], [-6.81, -2.7, 16.62], [-1.68, -0.23, 17.2], [-8.51, -5.19, 18.14], [-6.85, -7.19, 18.46], [-3.39, -1.46, 18.88], [-1.75, -3.25, 19.71], [-8.42, -8.61, 20.11], [-4.45, -0.58, 33.19], [-6.37, -2.39, 32.84], [-2.0, -0.74, 33.03], [-10.05, -8.68, 32.78], [-1.6, -3.02, 33.8], [-3.5, -2.53, 32.14], [-5.37, -0.79, 30.83], [-6.62, -8.62, 30.89], [-5.87, -3.42, 30.79], [-1.05, -1.56, 30.79], [-3.49, -2.44, 29.67], [-1.33, -2.95, 28.91], [-9.87, -8.58, 28.91], [-1.81, -0.63, 28.48], [-5.99, -2.2, 28.48], [-4.33, -0.34, 28.18], [-3.48, -2.52, 26.89], [-0.01, -0.03, 26.57], [-7.75, -2.82, 26.59], [-5.62, -2.06, 26.13], [-2.18, -0.77, 26.19], [-4.32, -0.26, 25.41], [-4.47, -2.95, 24.28], [-2.33, -2.17, 24.32], [-6.68, -1.22, 24.24], [-5.26, -8.12, 24.34], [-4.24, -0.24, 22.97], [-2.06, -0.84, 22.49], [-5.54, -2.03, 22.4], [-7.63, -2.76, 21.93], [-3.44, -8.66, 21.86], [-3.36, -2.56, 21.57], [-2.75, -4.93, 33.19], [-4.66, -6.74, 32.84], [-7.11, -5.09, 33.03], [-4.94, -4.33, 32.78], [-6.71, -7.37, 33.8], [-8.61, -6.88, 32.14], [-3.67, -5.14, 30.83], [-8.33, -4.27, 30.89], [-4.17, -7.77, 30.79], [-6.16, -5.91, 30.79], [-8.6, -6.79, 29.67], [-6.44, -7.3, 28.91], [-4.77, -4.23, 28.91], [-6.92, -4.98, 28.48], [-4.29, -6.55, 28.48], [-2.62, -4.69, 28.18], [-8.58, -6.87, 26.89], [-5.12, -4.39, 26.58], [-6.06, -7.15, 26.59], [-3.91, -6.44, 26.12], [-7.28, -5.12, 26.18], [-2.6, -4.64, 25.43], [-9.6, -7.28, 24.19], [-7.42, -6.44, 24.23], [-4.9, -5.59, 24.21], [-6.93, -3.81, 24.28], [-2.56, -4.55, 23.01], [-7.21, -5.05, 22.26], [-3.83, -6.28, 22.19], [-5.98, -7.11, 21.99], [-5.1, -4.3, 22.0], [-8.45, -6.84, 21.72]], "relaxed_positions_A": [[-3.41, -0.44, 6.52], [-3.41, -5.51, 6.99], [-5.12, -7.37, 7.69], [-5.11, -1.59, 8.23], [-3.4, -3.64, 8.55], [-3.41, -8.6, 9.42], [-5.11, -6.15, 10.05], [-5.11, -2.45, 10.72], [-3.41, -4.42, 11.21], [-6.81, -7.37, 11.79], [-5.11, -0.64, 12.32], [-5.11, -5.64, 12.97], [-3.41, -3.2, 13.68], [-3.41, -8.2, 14.33], [-5.11, -1.47, 14.86], [-5.11, -4.42, 15.43], [-3.41, -6.37, 15.91], [-3.41, -2.71, 16.59], [-5.13, -0.21, 17.22], [-5.08, -5.19, 18.05], [-3.38, -7.2, 18.36], [-6.84, -1.41, 19.0], [-5.08, -3.35, 19.73], [-5.1, -8.33, 19.98], [-6.81, -0.44, 6.52], [-6.82, -5.51, 6.99], [-8.52, -7.37, 7.69], [-1.71, -1.59, 8.23], [-6.81, -3.64, 8.55], [-6.82, -8.6, 9.42], [-8.52, -6.15, 10.05], [-1.71, -2.45, 10.72], [-6.81, -4.42, 11.21], [-3.41, -7.37, 11.79], [-1.7, -0.64, 12.32], [-8.52, -5.64, 12.97], [-6.81, -3.2, 13.68], [-6.81, -8.2, 14.33], [-1.7, -1.47, 14.86], [-8.51, -4.42, 15.46], [-6.82, -6.38, 15.96], [-6.82, -2.69, 16.61], [-1.7, -0.2, 17.21], [-8.51, -5.17, 18.17], [-6.84, -7.19, 18.46], [-3.42, -1.44, 18.9], [-1.76, -3.19, 19.75], [-8.48, -8.51, 20.12], [-4.41, -0.54, 33.31], [-6.32, -2.35, 32.96], [-1.96, -0.7, 33.15], [-10.0, -8.64, 32.9], [-1.56, -2.98, 33.93], [-3.45, -2.49, 32.27], [-5.32, -0.74, 30.96], [-6.58, -8.58, 31.01], [-5.82, -3.38, 30.92], [-1.0, -1.52, 30.91], [-3.44, -2.4, 29.79], [-1.28, -2.91, 29.04], [-9.83, -8.54, 29.04], [-1.77, -0.59, 28.6], [-5.94, -2.16, 28.6], [-4.28, -0.3, 28.31], [-3.43, -2.47, 27.01], [0.01, 0.02, 26.7], [-7.69, -2.78, 26.71], [-5.57, -2.01, 26.26], [-2.14, -0.74, 26.29], [-4.29, -0.23, 25.51], [-4.46, -2.94, 24.38], [-2.28, -2.14, 24.41], [-6.62, -1.19, 24.36], [-5.25, -8.12, 24.4], [-4.25, -0.23, 23.05], [-2.07, -0.81, 22.55], [-5.55, -2.01, 22.48], [-7.65, -2.72, 21.97], [-3.43, -8.65, 21.94], [-3.37, -2.54, 21.66], [-2.7, -4.89, 33.31], [-4.62, -6.69, 32.96], [-7.07, -5.05, 33.15], [-4.89, -4.29, 32.9], [-6.66, -7.33, 33.93], [-8.56, -6.84, 32.27], [-3.62, -5.09, 30.96], [-8.28, -4.23, 31.01], [-4.12, -7.73, 30.92], [-6.11, -5.87, 30.91], [-8.55, -6.75, 29.79], [-6.39, -7.25, 29.04], [-4.72, -4.19, 29.04], [-6.88, -4.94, 28.6], [-4.24, -6.51, 28.6], [-2.58, -4.65, 28.31], [-8.54, -6.82, 27.01], [-5.09, -4.33, 26.71], [-6.0, -7.11, 26.71], [-3.87, -6.38, 26.25], [-7.23, -5.09, 26.25], [-2.57, -4.61, 25.54], [-9.58, -7.27, 24.32], [-7.39, -6.43, 24.32], [-4.88, -5.56, 24.34], [-6.94, -3.8, 24.33], [-2.55, -4.55, 23.12], [-7.22, -5.03, 22.29], [-3.84, -6.3, 22.34], [-5.99, -7.1, 22.0], [-5.08, -4.29, 22.1], [-8.45, -6.86, 21.88]], "largest_force_eV_per_A": 0.044}, "notes_on_the_results": {"warnings": ["TaAs₂ has few states at its Fermi level, which its faces, strain or doping can therefore move, and it's calculated without spin–orbit coupling.", "Alone, the slab of V₃S has rearranged, moving an atom of S by 1.3 Å. Its bare levels are that slab's, and the work is measured against it."]}, "run_times": ["structure search with the learned potential PET-MAD and D3 (112 atoms): 258 s on 16 vCPUs (AMD EPYC).", "r²SCAN+rVV10 relaxation of a slab in our DFT code, 3 runs (48 to 112 atoms): 176 to 351 s each on 16 vCPUs (Intel Xeon).", "r²SCAN+rVV10 single point of a slab in our DFT code, 2 runs (64 to 112 atoms): 119 to 550 s each on 60 vCPUs (Intel Xeon).", "r²SCAN+rVV10 single point of a slab in our DFT code (48 atoms): 173 s on 16 vCPUs (Intel Xeon)."]}